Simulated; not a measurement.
{"formula": "Co7Al12", "space_group": "P-1", "property": "surface energy and work function", "of": {"face": "(0 1 0)", "termination": "half a plane of CoAl2, with CoAl at 0.89 Å beneath it as cut"}, "method": {"name": "r²SCAN on a slab", "program": "dft", "known_error": "In our r²SCAN tests on four faces of Fe and Ni, work functions were 0.25 to 1.0 eV too low, and Fe's mean surface energy matched measurement; other magnets' are untested."}, "notes": ["The slab was started in the crystal's magnetic order, and no other was tried at the face.", "The surface stress is rough: in our test on one face of a metal, it went from 0.8 to 1.9 N/m with the mesh and the thickness.", "The moments are sizes, for each element's outermost atoms, however deep those lie. Each is within a sphere whose radius is about 0.4 of its atom's shortest bond, so a change in that bond at the face changes the value by that alone.", "The cut leaves half of one plane on each side, and a face that ends in a whole plane can have very different values.", "The slab is bare and stoichiometric. A learned potential (PET-OMat) chose its cut and starting positions, from which r²SCAN relaxed it. A reconstruction may have been missed, and no other thickness was tried.", "The remaining notes are on the crystal's structure and ground state.", "r²SCAN puts the magnetic metals Cr, Fe and Co too low in energy beside many of their compounds, so one that has been made can seem unstable, most of all where that element is among its competing phases.", "r²SCAN can give a metal moments that are too large, or that the real one lacks, and can choose the wrong order."], "caution": "The crystal's structure or ground state is in some doubt; see the notes after the results.", "structure": {"cell": {"a": 4.68, "b": 6.308, "c": 8.667, "alpha": 88.38, "beta": 73.99, "gamma": 83.53}, "sites": [["Co", "1a", 0, 0, 0], ["Co", "2i", 0.1139, 0.3584, 0.1125], ["Co", "2i", 0.2443, 0.5197, 0.5818], ["Co", "2i", 0.4346, 0.8566, 0.4038], ["Al", "2i", 0.1195, 0.1874, 0.4913], ["Al", "2i", 0.1857, 0.2932, 0.8235], ["Al", "2i", 0.256, 0.8589, 0.7015], ["Al", "2i", 0.2889, 0.5405, 0.3023], ["Al", "2i", 0.338, 0.0031, 0.1653], ["Al", "2i", 0.3397, 0.6659, 0.97]], "relaxed_in": "r²SCAN", "starting_structure": "a guess, made by putting other elements into another crystal's structure, and relaxing or resizing it with learned potentials", "slab": {"atoms": 76, "thickness_A": 12.5, "surface_cell": {"a": 4.68, "b": 16.66, "gamma": 90.3}}}, "values": {"surface_energy_J_per_m2": 1.96, "work_function_eV": 4.51, "tensile_surface_stress_averaged_over_directions_N_per_m": 1.2, "outer_atoms_move_out_from_slab_middle_A": {"Al": {"least": -0.09, "greatest": 0.04}, "Co": -0.03}, "moment_within_spheres_of_topmost_atoms_μB": {"Co": 1.0}, "their_moment_within_spheres_in_the_crystal_μB": {"Co": 0.0}}, "ground_state": {"method": "r²SCAN", "program": "dft", "energy_above_hull_meV_per_atom": 66, "magnetic_order": "antiferromagnetic", "kind_of_order_is_decided_in_this_method": false}, "notes_on_the_results": {"notes": ["The cut breaks 28.2 Al–Al (2.71 to 2.95 Å), 23.1 Co–Al (2.38 to 2.66 Å) and 5.1 Co–Co (2.65 to 2.72 Å) bonds per nm², for the two new faces together.", "Another cut of this face gives 2.01 J/m², as the mean of its two sides.", "The remaining notes are on the crystal's structure and ground state.", "The magnetic order is undecided, since the lowest states are too close to rank with confidence."]}, "run_times": {"this_property": ["The learned potential PET-OMat, first guess at the structure, which DFT may not use (38 atoms): 10 s on 4 vCPUs (AMD EPYC).", "The learned potential PET-OMat, screening and relaxations of candidate slabs, 4 runs: from 61 s (at most 96 atoms, 1 face) to 3.6 min (at most 171 atoms, 9 faces) on 16 vCPUs (Intel Xeon), summing to 8.2 min.", "r²SCAN relaxation in a fixed cell, 5 runs (spin-polarised, cell with vacuum): from 8.8 min (76 atoms, 24 k-points, 6 steps) to 30 min (76 atoms, 24 k-points, 10 steps) on 16 vCPUs (Intel Xeon), summing to 1.7 h.", "r²SCAN single point, 9 runs (spin-polarised): from 4.9 min (38 atoms, 84 k-points, cell with vacuum) to 21 min (114 atoms, 35 k-points, cell with vacuum) on 16 vCPUs (Intel Xeon), summing to 1.8 h.", "Together these used 57 vCPU-hours.", "These runs were for 5 cuts of its faces together."]}}